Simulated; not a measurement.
{"formula": "RbBe2(BO3)F2", "space_group": "R32", "property": "Seebeck coefficient against doping and temperature", "of": {"carriers": "electrons"}, "method": {"name": "Boltzmann equation at a constant relaxation time, on r²SCAN's bands with spin–orbit coupling", "program": "The DFT code and BoltzTraP2 26.3.1", "known_error": "In our only tests with gaps over 1 eV in r²SCAN, on three oxides and TiCoSb, whose gaps reach 2.2 eV, it fell short of all 14 measured coefficients, typically by a third."}, "notes": ["BoltzTraP2 interpolated the bands from 93 k-points that symmetry leaves distinct, and misses further points near the edges by about 1 meV.", "Each mass is that of one parabolic band with as many electrons and the same conductivity or Seebeck coefficient.", "The values without an axis are for grains of all orientations side by side.", "While one sign of carrier conducts, the coefficient depends on how the relaxation time changes with energy, and not on its length. The second set of values has scattering in proportion to the density of states, which in doped crystals missed measurements by more, nearly always falling short, and sometimes had the wrong sign.", "The highest power factor is sought among the dopings of 10¹⁷ to 10²¹ per cm³ that give the coefficient the carriers' own sign, and leave the Fermi level within 0.5 eV of the gap.", "Doping only moves the Fermi level in the static crystal's bands, which is crude at 10²¹ per cm³. Phonon drag and polarons are left out, and whether the crystal can be so doped or so heated isn't calculated.", "The remaining notes are on the crystal's structure and ground state.", "The gap in r²SCAN is typically 20 to 30% too narrow, by our tests."], "caution": "Some of these results are doubtful; see the notes after them.", "structure": {"cell": {"a": 4.442, "c": 19.744}, "sites": [["Rb", "3a", 0, 0, 0], ["Be", "6c", 0, 0, 0.1952], ["B", "3b", 0, 0, 0.5], ["O", "9e", 0.3087, 0, 0.5], ["F", "6c", 0, 0, 0.2725]], "relaxed_in": "r²SCAN", "starting_structure": "a measured one from the Crystallography Open Database"}, "values": {"net_doping_per_cm3": [1e+18, 1e+19, 1e+20, 1e+21], "seebeck_coefficient_microvolt_per_K": {"300 K": [-417, -226, -75, null], "600 K": [-507, -311, -134, null], "900 K": [-560, -363, -177, null]}, "seebeck_coefficient_with_scattering_by_density_of_states_microvolt_per_K": {"300 K": [-368, -182, -51, null], "600 K": [-460, -265, -98, null], "900 K": [-512, -316, -135, null]}, "seebeck_coefficient_by_axis_microvolt_per_K": {"a": {"300 K": [-417, -225, -75, null], "600 K": [-507, -311, -134, null], "900 K": [-560, -363, -177, null]}, "c": {"300 K": [-418, -226, -75, null], "600 K": [-508, -312, -134, null], "900 K": [-561, -364, -178, null]}}, "conductivity_over_relaxation_time_1e18_per_ohm_m_s": {"300 K": [0.051, 0.51, 4.9, null], "600 K": [0.05, 0.5, 4.9, null], "900 K": [0.049, 0.49, 4.8, null]}, "conductivity_over_relaxation_time_by_axis_1e18_per_ohm_m_s": {"a": {"300 K": [0.047, 0.46, 4.5, null], "600 K": [0.046, 0.46, 4.5, null], "900 K": [0.045, 0.45, 4.4, null]}, "c": {"300 K": [0.059, 0.59, 5.7, null], "600 K": [0.058, 0.58, 5.7, null], "900 K": [0.057, 0.57, 5.6, null]}}, "fermi_level_above_the_conduction_band_bottom_eV": {"300 K": [-0.06, 0.01, 0.14, null], "600 K": [-0.17, -0.05, 0.12, null], "900 K": [-0.31, -0.13, 0.09, null]}, "conductivity_mass_in_electron_masses": {"300 K": [0.56, 0.56, 0.57, null], "600 K": [0.57, 0.57, 0.58, null], "900 K": [0.58, 0.58, 0.59, null]}, "seebeck_mass_in_electron_masses": {"300 K": [0.55, 0.55, 0.56, null], "600 K": [0.56, 0.56, 0.56, null], "900 K": [0.56, 0.56, 0.56, null]}, "highest_power_factor_over_relaxation_time_1e10_W_per_m_K2_s": {"300 K": 3.1, "600 K": 8.7, "900 K": 16}, "doping_at_that_power_factor_per_cm3": {"300 K": 4e+19, "600 K": 1e+20, "900 K": 2e+20}, "seebeck_coefficient_at_that_power_factor_microvolt_per_K": {"300 K": -130, "600 K": -131, "900 K": -134}, "gap_of_these_bands_eV": 6.75}, "ground_state": {"method": "r²SCAN", "program": "dft", "energy_above_hull_meV_per_atom": 0, "magnetic_order": "none"}, "notes_on_the_results": {"notes": ["The bands have a gap of 6.75 eV, against a gap of 6.76 eV without spin–orbit coupling.", "Within 0.3 eV of their bottom, the conduction bands have minima at Γ (one valley).", "A null Seebeck coefficient at one doping is where the Fermi level would lie over 0.5 eV beyond the gap, which wasn't calculated."]}, "run_times": {"this_property": ["r²SCAN+SOC single point with band energies, 2 runs (9 atoms, 108 k-points): 8 s (bands at 48 k-points) and 10 s (bands at 55 k-points) on 16 vCPUs (AMD EPYC).", "r²SCAN+SOC single point with band energies (9 atoms, 108 k-points, bands at 18 k-points): 10 s on 4 vCPUs (AMD EPYC).", "BoltzTraP2, band interpolation and Boltzmann transport (9 atoms, 10 bands, 93 irreducible k-points): 7 s on 4 vCPUs (Intel Xeon).", "BoltzTraP2, band interpolation and search for valleys (9 atoms, 10 bands, 93 irreducible k-points): 3 s on 4 vCPUs (Intel Xeon).", "Together these used 6.1 vCPU-minutes."]}}